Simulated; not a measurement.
{"property": "capture of carriers at a defect's level", "host": "α-Al₂O₃", "formula": "Al2O3", "space_group": "R-3c", "defect": "an interstitial C", "symbol": "C_i", "level": "(+4/+3)", "method": "Every value is calculated by DFT, and not measured, in our plane-wave PAW DFT code. Each is under its method's name: the screened hybrid HSE06; DD-r²SCAN, which is r²SCAN with a share of 1/ε∞ = 0.322 of unscreened exact exchange; the middle-range hybrid HISS; or plain r²SCAN, whose gap is too narrow. The cell has 190 sites, on r²SCAN's lattice, with one mean-value k-point and smooth cutoffs centred on 510 eV (HSE06 and HISS) and 540 eV (DD-r²SCAN and r²SCAN). Each charge's start came from a search of many sites, shapes and spins in r²SCAN and HSE06. HSE06 relaxed those starts. To find two states that a downhill path joins, one charge's structure is then given the other charge and relaxed. Each method relaxed both states at those spins, and followed each along the line through the minima, with closed shells kept unpolarised. Lower electronic states were searched for at both minima's structures, and not at the other points. The points take a looser SCF tolerance than the default, which moved a test's energy by under 0.2 meV. Where the carrier leaves its orbital on the defect, the difference of the two curves is extended as a straight line. Levels have Kumagai and Oba's correction (Phys. Rev. B 89, 195205), and count from that method's own band edges. The ions beyond the cell are added, as a second vibration that a point charge displaces, to the relaxation energies, Huang–Rhys factors, light, barriers and cross-sections. Cross-sections follow Alkauskas, Yan and Van de Walle (Phys. Rev. B 90, 075202), on each method's anharmonic curves. All take HSE06's electron–phonon coupling with the bands within 26 meV of the edge, uncorrected for the cell's charge, and a point charge's Sommerfeld factor at HSE06's harmonic mean mass. That analysis is by our own code. There is no spin–orbit coupling, dispersion term, vibrational entropy or narrowing of the gap by vibrations.", "lab_check": {"result": "This kind missed most of the marks that were set before it was compared with measurements. Only its levels passed. The figures are HSE06's, mostly for Si, Ge and GaN, and no gate oxide or silicon nitride was checked.", "levels": "Passed in HSE06 and DD-r²SCAN, and missed in the other two. 55 of 57 were found, and missed by 0.13 eV on average (10% of the gap), and by up to 0.67. DD-r²SCAN's missed by 0.13, HISS's by 0.18 and r²SCAN's by 0.28. Differences within a host missed by 0.14 eV, which is 90% of their mean size, though those over 0.2 eV had the right sign in 93% of pairs. The only three in oxides (Ga₂O₃ and ZnO) were all about 0.4 eV too shallow (34 to 71% of their depth). HSE06's gaps of GaN and AlN are 8% too narrow, and the other hybrids' 5 to 16% too wide. Oxides' gaps may be further off.", "relaxation_energies": "Missed. 20 were too large by 0.17 eV on average (53% of the measured mean), as an offset and not a factor, and the other hybrids' were larger still. In GaN about 0.07 eV of that comes from how the measured ones are defined. Changes within a host were good to 28%, and those over 0.1 eV had the right sign in 96% of pairs. Ten phonon energies were 37% too low, largely as they leave out the ions beyond the cell.", "light": "Missed. All 16 energies were too low, by 0.45 eV on average (17%; DD-r²SCAN's missed by 12% and HISS's by 11%) and by up to 1.3 in ZnO, though changes over 0.2 eV within a host all had the right sign. Ten widths in GaN were within 11% on average, but their order was unreliable.", "cross_sections": "Missed badly. 30 of 44 got a value. The 16 that release under three times their relaxation energy were off by a median factor of 10, and by up to 10⁵. The other 14 were off by a median factor of about 6,000, and by up to 10¹⁰ or more, nearly all too low, as were all 7 at attractive centres.", "barriers": "Missed. The cross-sections' own had a value for only 11, which missed by 0.02 eV on average, or as much as their size. Of the 16 classical barriers on the curves, 8 were under 0.1 eV, and the rest were 0.12 to 2.3 eV. So a high barrier or a small cross-section here doesn't show that the real capture is slow."}, "known_error": "A random sample, of 69 levels of 25 defects, was repeated in HSE06 in a cell about twice as large, at one k-point. In gaps over 2 eV the levels moved by 0.3% of the gap on average, the relaxation energies by 1.5% of their mean and the barriers by 5% of theirs. In narrower gaps those were 1.3%, 7% and 27%, the last mostly in a few cases. Cross-sections typically moved under twofold, but at worst by over 10⁵ (in Ge). By the later, fuller set of those repeats, about one in nine distances between the minima, and one in seven Huang–Rhys factors, moved by 10% or more. Searching 26 crossings in all coordinates changed their barriers by about 20% of their mean, and lowered 5 by over 0.1 eV. In a small cell, VASP's HSE06 repeated 172 sums of the two relaxation energies to 0.3% of their mean in the wider gaps, and to 0.5% in the narrower. In one more it ended in another electronic state, and was 55% higher. A barrier that rests on an extended curve is rough. Searching 47 defects again, with three times the random moves, found a state that was over 0.1 eV lower at 5 of their 154 stable charges (3%), all in oxides.", "definitions": "Q is the mass-weighted distance along the straight line from the higher charge's minimum (x = 0) to the lower's (x = 1). A charge's relaxation energy is its energy at the other's structure above its own minimum. Its phonon energy is from the cell's curvature along Q about that minimum, and its Huang–Rhys factor counts the phonons in its relaxation. A barrier on the curves is the least classical energy at which the two states meet, with the carrier at its band's edge. Tunnelling or a crossing off the line can make a real activation energy far lower, and a repulsive centre's field adds to it. Marcus's is (released − λ)²/4λ, for the mean relaxation energy λ, where the two are within twofold. A capture is inverted if it releases more than the final charge's relaxation energy. Light's energies are vertical ones, between the level and that band's edge. They're given where they lie in the gap and both charges keep the carrier on the defect, and don't show that it glows. A width is at half height, for a Gaussian. It takes one vibration along the line for all those in the cell, and so is narrower than they would give wherever soft and stiff ones both take part. A cross-section is for direct capture by many phonons alone, into one final structure, and is the coefficient over √(3kT/m), with the density-of-states mass. It leaves out capture through excited or hydrogen-like states, other vibrations, Auger capture and light, so a real one can be far larger. The carrier is taken to be in its band, though many oxides trap holes by themselves. A host's atom between the sites, with an empty site beside it, has sometimes just swung aside by about 1 Å, with its bonds whole. A small v is a vacancy.", "notes_with_values_in_HSE06_unless_they_name_another_method": ["Some of these results are doubtful; see the notes after them."], "band_gap_eV": {"HSE06": 8.11, "DD-r²SCAN": 10.15, "HISS": 9.45, "r²SCAN": 7.15}, "level_above_valence_band_eV": {"HSE06": 5.89, "DD-r²SCAN": 6.98, "HISS": 6.65, "r²SCAN": 0.98}, "distance_between_the_minima_u½Å": {"HSE06": 2.69, "DD-r²SCAN": 2.78, "HISS": 2.79, "r²SCAN": 4.21}, "longest_move_of_an_atom_Å": {"HSE06": 0.27, "DD-r²SCAN": 0.28, "HISS": 0.28, "r²SCAN": 0.77}, "part_of_each_relaxation_energy_from_ions_beyond_the_cell_eV": 0.39, "states": [{"charge": 4, "net_spin_μB": 0, "structure_in_HSE06": "One C lies between the sites, with 4 O at 1.36 to 1.41 Å and 2 Al at 2.18 to 2.24 Å. Of the host's other atoms, these have drawn apart: Al–O from 1.97 to 2.56 Å and Al–O from 1.86 to 2.51 Å.", "relaxation_energy_eV": {"HSE06": 1.97, "DD-r²SCAN": 2.12, "HISS": 2.14, "r²SCAN": 1.79}, "phonon_energy_meV": {"HSE06": 43, "DD-r²SCAN": 44, "HISS": 44, "r²SCAN": 88}, "Huang_Rhys_factor": {"HSE06": 40.0, "DD-r²SCAN": 43.0, "HISS": 43.0, "r²SCAN": 19.0}}, {"charge": 3, "net_spin_μB": 1, "structure_in_HSE06": "One C lies between the sites, with 4 O at 1.36 to 1.40 Å and 2 Al at 2.24 to 2.25 Å. Of the host's other atoms, these have drawn apart: Al–O from 1.86 to 2.69 Å.", "relaxation_is_a_rough_one_from_an_extended_curve_in": "HSE06, DD-r²SCAN, HISS and r²SCAN", "relaxation_energy_eV": {"HSE06": 1.68, "DD-r²SCAN": 2.03, "HISS": 2.06, "r²SCAN": 6.06}, "phonon_energy_meV": {"HSE06": 43, "DD-r²SCAN": 45, "HISS": 45, "r²SCAN": 68}, "Huang_Rhys_factor": {"HSE06": 33.0, "DD-r²SCAN": 40.0, "HISS": 41.0, "r²SCAN": 88.0}}], "electron_capture": {"reaction": "C_i(+4) + e⁻ → C_i(+3)", "centre": "attractive", "energy_released_eV": {"HSE06": 2.22, "DD-r²SCAN": 3.17, "HISS": 2.79, "r²SCAN": 6.17}, "barrier_rests_on_an_extended_curve_in": "HSE06, DD-r²SCAN, HISS and r²SCAN", "barrier_on_the_curves_eV": {"HSE06": 0.06, "DD-r²SCAN": 0.18, "HISS": 0.07, "r²SCAN": 0.0}, "Marcus's_barrier_eV": {"HSE06": 0.02, "DD-r²SCAN": 0.14, "HISS": 0.06}, "absorbed_light_that_frees_the_carrier_eV": {"HSE06": 4.2, "DD-r²SCAN": 5.3, "HISS": 4.93}, "doubts_on_the_cross_section": "A value over 1.1e-13 cm² passes what s-wave scattering allows at 300 K, so it only shows that the capture is very fast.", "direct_multiphonon_cross_section_at_300_K_cm²": {"HSE06": 1.5e-12, "DD-r²SCAN": 8.7e-14, "HISS": 9e-13}, "its_range_among_the_hybrids_in_decades": 1.2, "in_HSE06": {"coupling_eV_per_u½Å": 0.13, "coupling_taken_at": "C_i(+3)", "Sommerfeld_factor_at_300_K": 40.0, "coefficient_at_300_K_cm³_per_s": 2.7e-05, "cross_section_cm²": {"150 K": 2.4e-12, "450 K": 1.2e-12}, "its_activation_energy_near_300_K_eV": -0.02}}, "hole_capture": {"reaction": "C_i(+3) + h⁺ → C_i(+4)", "centre": "repulsive", "energy_released_eV": {"HSE06": 5.89, "DD-r²SCAN": 6.98, "HISS": 6.65, "r²SCAN": 0.98}, "barrier_on_the_curves_eV": {"HSE06": 2.39, "DD-r²SCAN": "over 2.5", "HISS": "over 2.5", "r²SCAN": 0.21}, "Marcus's_barrier_eV": {"HSE06": 2.27, "DD-r²SCAN": "over 2.5", "HISS": 2.47}, "emitted_light_eV": {"HSE06": 3.92, "DD-r²SCAN": 4.85, "HISS": 4.51}, "its_width_at_0_K_eV": {"HSE06": 0.77, "DD-r²SCAN": 0.8, "HISS": 0.8}, "doubts_on_the_cross_section": "A point charge overstates the repulsion of so heavy or weakly screened a carrier.", "direct_multiphonon_cross_section_at_300_K_cm²": {"HSE06": "under 1e-24", "DD-r²SCAN": "under 1e-24", "HISS": "under 1e-24"}, "in_HSE06": {"coupling_eV_per_u½Å": 0.013, "coupling_taken_at": "C_i(+3)", "Sommerfeld_factor_at_300_K": 5e-08}}, "agreement_between_methods": {"the_level_lies": {"in the gap's upper half": "HSE06, DD-r²SCAN and HISS", "in the gap's lower half": "r²SCAN"}, "the_lower_barrier_on_the_curves_is": {"the electron's": "HSE06, DD-r²SCAN, HISS and r²SCAN"}, "the_electron's_capture_is": {"inverted": "HSE06, DD-r²SCAN, HISS and r²SCAN"}, "the_hole's_capture_is": {"inverted": "HSE06, DD-r²SCAN and HISS", "not inverted": "r²SCAN"}, "range_of_λ_among_the_hybrids_as_percent_of_its_mean": 14}, "atoms_in_HSE06": {"orbital_that_takes_the_carrier": "By Löwdin's projections at x = 0.5 and one k-point, which can make like atoms differ, it has 47% on Al7 (mostly p), 6% on C1 (mostly p) and 6% on O4 (mostly s), and 7% on the half of the atoms that is furthest from the defect.", "bonds_and_near_distances_that_change_most_Å_from_+4_to_+3": ["Al4–O2 2.199 → 2.485", "Al2–O4 2.155 → 1.945", "O5–Al7 1.943 → 2.099", "Al5–O2 2.096 → 1.964", "Al6–O1 2.282 → 2.153", "Al7–O6 1.908 → 2.025"], "columns": "atom | place at x = 0, in Å from the defect's middle | move to x = 1, in Å | moments at x = 0 and 1, in μB | Bader charges likewise", "nearest_atoms": ["C1 | 0.00 0.00 0.00 | 0.20 -0.01 0.14 | 0.00 0.04 | 2.10 2.09", "O1 | 0.55 1.18 -0.41 | 0.12 0.01 0.06 | 0.00 0.00 | -1.44 -1.44", "O2 | 0.57 -1.10 -0.58 | 0.19 0.00 0.11 | 0.00 0.00 | -1.44 -1.43", "O3 | -0.10 -0.09 1.36 | 0.14 0.02 0.12 | 0.00 0.01 | -1.42 -1.43", "O4 | -1.35 0.02 -0.42 | 0.22 -0.07 0.13 | 0.00 0.10 | -1.41 -1.47", "Al1 | -1.20 1.78 0.36 | -0.04 -0.07 -0.04 | 0.00 0.04 | 2.58 2.58", "Al2 | -1.19 -1.64 0.95 | 0.00 0.06 -0.04 | 0.00 0.01 | 2.58 2.58", "Al3 | 1.59 0.09 -1.69 | 0.01 0.00 0.01 | 0.00 0.00 | 2.59 2.59", "Al4 | -1.03 -1.31 -2.07 | -0.12 0.06 0.02 | 0.00 0.07 | 2.58 2.57", "Al5 | 1.49 -2.75 0.34 | 0.01 0.02 0.01 | 0.00 0.00 | 2.59 2.59", "Al6 | 1.45 2.88 0.82 | -0.01 -0.04 -0.01 | 0.00 0.00 | 2.59 2.59", "Al7 | -3.58 0.13 -1.56 | 0.04 0.00 0.10 | 0.00 0.37 | 2.58 2.02", "O5 | -2.68 -1.13 -2.73 | -0.03 -0.06 -0.14 | 0.00 0.06 | -1.72 -1.77", "O6 | -2.65 1.33 -2.71 | -0.03 0.04 -0.09 | 0.00 0.05 | -1.72 -1.74"]}, "curves_in_HSE06": {"columns": "x | Q in u½Å | the cell's energy in eV above its own minimum, of C_i(+4) | of C_i(+3). Brackets mark a point that the curve leaves out, as one charge's electrons are changing their state there or before it, and a dash one that wasn't obtained.", "points": ["-1.23 | -3.31 | 2.613 | (3.784)", "-0.91 | -2.46 | 1.409 | (2.602)", "-0.60 | -1.62 | 0.606 | (1.809)", "-0.30 | -0.80 | 0.144 | (1.334)", "0.00 | 0.00 | 0.000 | (1.096)", "0.25 | 0.67 | 0.100 | 0.776", "0.50 | 1.34 | 0.398 | 0.377", "0.75 | 2.01 | 0.891 | 0.098", "1.00 | 2.69 | 1.577 | 0.000", "1.30 | 3.49 | 2.655 | 0.151", "1.60 | 4.29 | 3.990 | 0.608", "1.90 | 5.10 | 5.629 | 1.406", "2.21 | 5.95 | 7.623 | 2.605"]}, "repeats": {"HSE06_in_80_sites_at_one_k_point": {"note": "A relaxation energy is a rough one, from an extended curve.", "level_above_valence_band_eV": 5.88, "distance_u½Å": 2.38, "relaxation_energies_eV": [1.89, 1.68], "barriers_eV": {"electron": 0.05, "hole": 2.42}}, "HSE06_in_380_sites_at_one_k_point": {"note": "A relaxation energy is a rough one, from an extended curve.", "level_above_valence_band_eV": 5.88, "distance_u½Å": 2.79, "relaxation_energies_eV": [1.99, 1.74], "barriers_eV": {"electron": 0.04, "hole": 2.41}, "cross_sections_at_300_K_cm²": {"electron": 2.4e-12, "hole": "under 1e-24"}}}, "host_crystal": {"primitive_cell_Å": ["-4.7596 0.0000 0.0000", "2.3798 -4.1219 0.0000", "-2.3798 1.3740 4.3321"], "supercell_matrix": [[-2, -3, -1], [0, 2, -1], [3, 0, -1]], "nearest_image_Å": 12.7, "means_over_directions_in_r²SCAN": {"optical_permittivity": 3.1, "static_permittivity": 10.1, "mean_longitudinal_optical_phonon_meV": 108}, "masses_of_one_band_and_valley_in_HSE06": {"electron": {"density_of_states": 0.38, "harmonic_mean": 0.38}, "hole": {"density_of_states": 2.1, "harmonic_mean": 0.9}}}, "notes_on_the_results": {"notes_with_values_in_HSE06_unless_they_name_another_method": ["The search for starts, in HSE06 or r²SCAN, met a state well under its own lowest C_i(+4), at this charge or another, in which the host had rearranged further or another defect had formed. That state wasn't taken as a start.", "This C_i(+3) lies 3.83 eV above the lowest that was found at that charge, and so is metastable. The level between the two charges' lowest states is at 2.06 eV from the valence band's edge.", "The search for starts, in HSE06 or r²SCAN, met a state well under its own lowest C_i(+3), at this charge or another, in which the host had rearranged further or another defect had formed. That state wasn't taken as a start.", "In HSE06, DD-r²SCAN, HISS and r²SCAN the charge correction of C_i(+4) is large or fits poorly, so the level is less sure.", "In r²SCAN an atom ended over 0.25 Å from its start, so the values are for another structure than HSE06's.", "In r²SCAN an atom moves by over 0.6 Å, so one straight vibration describes the change only roughly."]}, "run_times": ["HSE06 relaxation and search for lower electronic states in our DFT code, 4 runs (191 atoms): 20 to 29 s each on one H200.", "HSE06 in our DFT code: both charges' relaxations, the points of both curves, and the searches for lower electronic states, 3 runs (81 to 381 atoms): 60 to 357 s each on one H200.", "HSE06 relaxation of the perfect supercell, and band edges in the primitive cell, in our DFT code, 3 runs (80 to 380 atoms): 9 to 22 s each on one H200.", "HSE06 electron–phonon couplings with the band edges in our DFT code, 2 runs (191 to 381 atoms): 106 to 333 s each on one H200.", "DD-r²SCAN in our DFT code: both charges' relaxations, the points of both curves, and the searches for lower electronic states (191 atoms): 176 s on one H200.", "DD-r²SCAN relaxation of the perfect supercell, and band edges in the primitive cell, in our DFT code (190 atoms): 14 s on one H200.", "HISS in our DFT code: both charges' relaxations, the points of both curves, and the searches for lower electronic states (191 atoms): 186 s on one H200.", "HISS relaxation of the perfect supercell, and band edges in the primitive cell, in our DFT code (190 atoms): 28 s on one H200.", "r²SCAN in our DFT code: both charges' relaxations, the points of both curves, and the searches for lower electronic states (191 atoms): 702 s on 32 vCPUs (Intel Xeon).", "r²SCAN relaxation of the perfect supercell, and band edges in the primitive cell, in our DFT code (190 atoms): 12 s on 32 vCPUs (AMD EPYC)."]}